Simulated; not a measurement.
{"material": "amorphous Hf₆₅Ta₂₅Zr₁₀ oxide", "nominal_atomic_percent": {"Hf": 20.8, "O": 68.0, "Ta": 8.0, "Zr": 3.2}, "how_its_cells_were_made": "The learned potential PET-MAD-S 1.6 cooled 6 melts of about 100 atoms (starting temperature 4300 to 4500 K) at 95 to 99 K/ps, with its pressure corrected to DFT's, to 45% of their starting temperature, and then to 300 K in a few ps. VASP, in r²SCAN+rVV10 without spin, then relaxed each glass's atoms and volume at 0 K. Springs kept the hot anions from pairing. So fast a quench leaves more disorder than a real glass has, and the composition may really crystallise or unmix.", "cells": 6, "density": {"method": "The volume that VASP's r²SCAN+rVV10 gave after the learned potential's quench.", "known_error": "It was 4% from the measured density (root mean square) in 45 oxide glasses and dense films.", "g_per_cm3": 8.8}, "thermal_conductivity": {"method": "Calculated by the harmonic theory of Allen and Feldman, in r²SCAN+rVV10 without spin, by our plane-wave PAW DFT code. That relaxed each cell's atoms again at its volume, to 0.003 eV/Å, and found its force constants by perturbation theory, at 500 eV and Γ. They were interpolated to 4×4×4 wavevectors, with the long-ranged forces of the Born charges. A mode's diffusivity sums its couplings to the others by the heat flux, and we gave that sum's delta function a Gaussian's standard deviation of 1.1 meV, which is four spacings of the lower half of the modes. The modes have Bose–Einstein statistics, and the structure is frozen at every temperature. Anharmonicity, the long free paths of sound waves, any electrons' heat and a film's interfaces are left out.", "known_error": "It usually reads low, and it failed its check on films. For about 55 bulk oxide glasses at room temperature, it gave a median 0.8 of the measured value, and 0.65 to 1.1 for eight in ten. About a quarter of those were measured as diffusivities, which we multiplied by our own heat capacities. For 19 oxide and nitride films the median was 0.8 too, but that range was 0.5 to 1.6, and it predicted the changes between one laboratory's films no better than assuming none. In–Zn and In–Ga–Zn oxides read 0.45 to 0.75, and no oxide of Hf or Zr could be checked. Other temperatures are nearly unchecked, and the cold values can be much lower still, as Si₃N₄'s was at 100 K.", "numerical_tests": "In tests on three to fourteen oxide cells each, other k-points, a higher cutoff or HSE06 moved the value at 300 K by under 2%. Twice the atoms moved Al₂O₃'s by 2%, and SiO₂'s by −1 ± 8%. VASP's force constants, with our own sum, agreed within 3% in two cells.", "cautions": ["Some of these results are doubtful; see the notes after them."], "at_300_k_w_per_m_k": 0.821, "its_standard_error_over_the_cells": 0.01, "by_cell_at_300_k_w_per_m_k": {"1": 0.824, "2": 0.859, "3": 0.825, "4": 0.823, "5": 0.808, "6": 0.788}, "thermal_diffusivity_at_300_k_mm2_per_s": 0.326, "by_temperature_w_per_m_k": {"100 K": 0.402, "150 K": 0.554, "200 K": 0.671, "250 K": 0.758, "300 K": 0.821, "400 K": 0.902, "500 K": 0.948, "600 K": 0.976}, "notes_on_the_results": {"cautions": ["In cells 1 and 6, some interpolated modes away from Γ are imaginary, and are left out."]}}, "minimum_thermal_conductivity": {"method": "Cahill and Pohl's formula, for comparison, with the speeds of sound from Voigt's averages of VASP's r²SCAN+rVV10 elastic constants. For those a learned potential proposed how the ions follow a strain.", "known_error": "For about 75 oxides and nitrides, the value at 300 K was a median 1.0 times the measured one, and 0.7 to 1.6 for eight in ten. Such cells' Young's moduli average about a fifth under the measured ones, so the speeds are probably a tenth low.", "longitudinal_and_transverse_speeds_km_per_s": [4.6, 2.39], "at_300_k_w_per_m_k": 0.89, "at_high_temperature_w_per_m_k": 0.98}, "thermodynamics": {"method": "Our harmonic sums over the same r²SCAN+rVV10 modes of our DFT code, at constant volume.", "known_error": "They weren't checked against measurements. They leave out anharmonicity, expansion, the glass transition and the configurational entropy.", "heat_capacity_j_per_g_k": {"100 K": 0.12, "150 K": 0.179, "200 K": 0.225, "250 K": 0.26, "300 K": 0.286, "400 K": 0.319, "500 K": 0.339, "600 K": 0.35}, "vibrational_entropy_at_300_k_j_per_k_and_mole_of_atoms": 20.1, "zero_point_energy_mev_per_atom": 69.1}, "vibrations": {"method": "Our sums over the same harmonic r²SCAN+rVV10 modes and Allen–Feldman diffusivities of our DFT code, with the cells pooled. A participation ratio is 1 where all atoms share a mode's energy equally.", "known_error": "They weren't checked against measurements. In four cells of various glasses, VASP's wavenumbers agreed within about 5 cm⁻¹ (root mean square). So small a cell describes the lowest band poorly, and overstates a localised mode's participation ratio.", "columns": ["per cent of the modes", "their mean diffusivity in mm²/s", "per cent of the conductivity at 300 K", "their mean participation ratio at Γ", "per cent of the infrared intensity at Γ, by the Born charges of every cell"], "by_wavenumber_per_cm": {"0 to 50": [1.9, 0.812, 6.3, 0.2, 0.1], "50 to 100": [8.1, 0.46, 14.9, 0.24, 0.7], "100 to 150": [9.8, 0.382, 14.8, 0.27, 1.6], "150 to 200": [9.0, 0.314, 10.9, 0.33, 2.9], "200 to 250": [8.2, 0.243, 7.4, 0.35, 5.9], "250 to 300": [7.4, 0.261, 6.8, 0.34, 10.7], "300 to 350": [6.7, 0.291, 6.6, 0.36, 13.2], "350 to 400": [6.4, 0.3, 6.0, 0.34, 12.3], "400 to 450": [6.6, 0.299, 5.8, 0.31, 10.5], "450 to 500": [6.6, 0.282, 5.0, 0.31, 10.1], "500 to 550": [6.2, 0.274, 4.2, 0.28, 8.0], "550 to 600": [5.2, 0.293, 3.4, 0.27, 6.1], "600 to 650": [4.7, 0.284, 2.7, 0.26, 5.4], "650 to 700": [3.4, 0.295, 1.8, 0.26, 3.9], "700 to 750": [3.2, 0.301, 1.6, 0.25, 2.6], "750 to 800": [2.8, 0.291, 1.2, 0.19, 2.4], "800 to 850": [1.6, 0.187, 0.4, 0.13, 0.9], "850 to 900": [1.4, 0.084, 0.1, 0.08, 1.5], "900 to 950": [0.7, 0.089, 0.1, 0.05, 0.9], "950 to 1000": [0.2, 0.032, 0.0, 0.03, 0.3]}}, "dielectric_response": {"method": "Perturbation theory in r²SCAN+rVV10 by our DFT code, on a shifted 2×2×2 mesh, with the ions' part from the harmonic modes at Γ. One soft mode can dominate that part in a cell, so these are medians over every cell.", "known_error": "These weren't themselves checked against measurements. In 356 oxide cells both constants were a median 2% above those of a method in VASP, whose static constant erred by about 25% against measured oxides. That one was 1.6 to 1.8 times too high for five of nine films with much La or Zr, and only 0.4 to 0.6 of the four highest measured constants, those of Nb₂O₅, SrTa₂O₆, LaLuO₃ and a bismuth borate.", "electronic_dielectric_constant": 4.49, "static_dielectric_constant": 20.9, "mean_born_charges_e": {"Hf": 5.09, "O": -2.5, "Ta": 5.91, "Zr": 5.2}}, "run_times": ["r²SCAN+rVV10 relaxation, perturbation theory with a field and Allen–Feldman sums in our DFT code, 6 runs (100 atoms): 704 to 858 s each on 16 vCPUs (AMD EPYC)."]}